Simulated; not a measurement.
{"step": "MoO(NH3)Cl3* → MoO(NH2)Cl3* + H*", "face": "β-Mo₂N(001)", "about": "Part of a network of reactions for the thermal atomic layer deposition of Mo2N on itself. The slab was cut from the crystal at rev-vdW-DF2's lattice (a = 4.244, c = 7.987 Å), and is 10.3 Å thick, with its lowest 67% of atoms held and Mo and N outermost. In rev-vdW-DF2 it had the lowest surface energy of 12 endings with the film's own formula, of 8 low-index faces that aren't polar, each in its smallest cell. In rev-vdW-DF2's tests of this slab with Cl, CO and an adatom, a finer k-mesh than the energies' moved an energy of adsorption by up to 0.03 eV (1.3%), a wider cell (where the site was the same) by 0.01 eV (0.4%), and more held layers by 0.01 eV (0.6%), where the percentages are of those energies' mean size. In rev-vdW-DF2 3.5% of the bulk crystal's phonon modes are imaginary, down to 125i cm⁻¹, so it may distort, though this slab didn't. By that functional's static energies this ending would take up more N wherever the film is stable, so a lone fragment here binds to a face that would probably be partly covered. Vibrations are taken on a rigid slab, so by the reduced mass the stretch of a bond to one of its N, other than H's, can be a quarter or more too low. The film is taken to be this form of the crystal, though it may grow in another, or be amorphous.", "method": "Plane-wave PAW DFT in our DFT code. rev-vdW-DF2 made the structures and vibrations, from starts that learned potentials proposed, and r²SCAN+rVV10, optB88-vdW and RPBE are single points on those structures. optB88-vdW is close kin to rev-vdW-DF2, so their agreement shows little, and RPBE has no dispersion, so it binds large fragments too weakly. A star marks what is adsorbed. Each fragment is alone in its cell on a clean face, where a film that grows is crowded and rough. Energies are electronic, with no zero-point energy unless they say so. The slab is Mo72N36, with its lowest 72 atoms held, in a cell of 1.08 nm² by 27.5 Å, with a dipole correction. Its k-mesh is 2×2 shifted for structures and 3×3 shifted for energies, which are extrapolated from a Gaussian smearing of 0.2 eV. Each energy had a search for lower electronic states. rev-vdW-DF2's also tested for a magnet, and the other methods have spin only where it found one. Wavenumbers are with the slab held still, so by the reduced mass the stretch of a bond to one of its atoms is too low, by up to about half where that atom is much the lighter. Reactants and products are each at their lowest found, and apart, from runs that aren't among those timed here. Atoms count as bonded within 1.22 times the sum of their covalent radii plus 0.1 Å, and hollows of different stacking aren't told apart.", "search": "The learned potential PET-MAD began 18 scans and 40 guesses with the bonds half made, and refined the lowest, which it also tried at 24 other places. Another learned potential climbed from 32 copies of the lowest tops. DFT tried 2 of the lowest paths, and a lower one may exist. Moves between sites and conformers are taken to be faster than the step. One calculator jumped between all these structures, which is the likely cause of any warning on its trajectory's energy.", "known_errors": ["Against 15 barriers of small molecules on Ru, Rh, Ir and NiAl, derived from measurements (three are those of functionals that match molecular beams, one of them RPBE), the mean absolute error was 0.41 eV (46% of the mean size) in rev-vdW-DF2, 0.50 (55%) in r²SCAN+rVV10, 0.35 (39%) in optB88-vdW and 0.16 (18%) in RPBE. On average rev-vdW-DF2 put the 7 from the gas 0.56 eV (77%) too low, the 5 splittings on the surface 0.29 eV (31%) too low and the 3 recombinations 0.28 eV (22%) too high. In rev-vdW-DF2, 29 differences between them of over 0.2 eV (0.87 on average) were 58% off, and 86% had the right sign. So rev-vdW-DF2 missed our pass mark (0.2 eV and 25%, with differences under 50% off and 85% right in sign). RPBE met it. Trends between faces are barely tested. No measured case had a halogen, a precursor or a large ligand, or was on Mo or a silicide.", "In all 26 whole reactions that were checked against tabulated enthalpies (of metal halides, carbonyls and RuO₄), all four methods put the way from the gaseous precursor to the film too far uphill, by a mean 1.6 to 1.9 eV a molecule (47% to 57% of the mean size). Their spread doesn't show this error, and how it's shared among the steps is unknown.", "A random 162 steps were searched again on PET-MAD alone, about three times as hard and from another seed. In rev-vdW-DF2 its top was over 0.1 eV lower (about 14% of a typical barrier) in 24, and that much higher in 11. Only 10 of the lower ones were converged saddles that lead to the products, and those were at most 0.5 eV lower.", "As a test of the program alone, VASP made r²SCAN+rVV10 single points on the same structures for 1099 steps of smaller fragments without spin. Its barriers differed from our DFT code's by a mean 0.004 eV (0.6% of their mean size), and by at most 0.03."], "outcome": "The top is a saddle that was converged on DFT's forces, with a negative curvature along its mode. DFT relaxations from its two sides gave the structures before and after it. Those could stop at 0.05 eV/Å, so either may be a shelf and no true minimum.", "top_above_the_reactants_eV": {"rev-vdW-DF2": 1.37, "r²SCAN+rVV10": 1.49, "optB88-vdW": 1.42, "RPBE": 1.44, "range": "0.12 eV, 8% of their mean size (0.12 eV without RPBE)"}, "reaction_energy_eV": {"rev-vdW-DF2": -0.16, "r²SCAN+rVV10": -0.13, "optB88-vdW": -0.12, "RPBE": -0.09, "range": "0.07 eV, 56% of their mean size (0.04 eV without RPBE)", "signs": "agree"}, "rates": {"about": "By transition-state theory, at kT/h over the highest in free energy of the top and the two sides, with no tunnelling, diffusion or count of equivalent paths. Where two fragments meet, a constant is per site, and is to be multiplied by both coverages. The adsorbate's atoms vibrate harmonically on a rigid slab, with imaginary modes and those under 50 cm⁻¹ raised to that, which understates the entropy of what is loosely bound.", "°C": [200, 300, 400], "forward": {"rev-vdW-DF2_zero_point_change_to_the_top_eV": -0.17, "rev-vdW-DF2_prefactor_over_the_top_at_300_°C_per_s": "1.7e+12", "log10_rate_constant_per_s": {"rev-vdW-DF2": [-0.6, 1.7, 3.3], "r²SCAN+rVV10": [-1.9, 0.6, 2.4], "optB88-vdW": [-1.1, 1.3, 2.9], "RPBE": [-1.3, 1.1, 2.8], "range": [1.3, 1.1, 0.9], "range_without_RPBE": [1.3, 1.1, 0.9]}}, "backward": {"rev-vdW-DF2_zero_point_change_to_the_top_eV": 0.01, "rev-vdW-DF2_prefactor_over_the_top_at_300_°C_per_s": "1.1e+13", "log10_rate_constant_per_s": {"rev-vdW-DF2": [-3.4, -0.5, 1.5], "r²SCAN+rVV10": [-4.4, -1.3, 0.8], "optB88-vdW": [-3.5, -0.6, 1.5], "RPBE": [-3.4, -0.5, 1.5], "range": [1.0, 0.8, 0.7], "range_without_RPBE": [1.0, 0.8, 0.7]}}}, "in_rev-vdW-DF2": {"apart": {"MoO(NH3)Cl3*": "Mo to 4 Mo; Cl to 1 Mo (×3); O to 1 Mo", "MoO(NH2)Cl3*": "Mo to 4 Mo; Cl to 1 Mo (×2); N to 1 Mo; O to 1 Mo", "H*": "H to 4 Mo"}, "along_the_path": {"before": {"eV_against_the_top_on_the_structures_mesh": -0.38, "parting_N5–H8_Å": 1.05, "bonded": "Mo to 4 Mo; Cl to 1 Mo (×2); N to 1 Mo; O to 1 Mo"}, "top": {"eV_against_the_top_on_the_structures_mesh": 0.0, "parting_N5–H8_Å": 1.39, "bonded": "Mo to 4 Mo; Cl to 1 Mo (×2); N to 1 Mo; H to 1 Mo; O to 1 Mo"}, "after": {"eV_against_the_top_on_the_structures_mesh": -1.44, "parting_N5–H8_Å": 2.96, "bonded": "Mo to 4 Mo; Cl to 1 Mo (×2); N to 1 Mo; H to 4 Mo; O to 1 Mo"}}, "at_the_top": {"bonds_to_the_slab_Å": {"Mo1–Mo(s)": [2.84, 2.88, 2.89, 3.03], "Cl3–Mo(s)": [2.44], "Cl4–Mo(s)": [2.44], "N5–Mo(s)": [2.24], "H8–Mo(s)": [1.86], "O9–Mo(s)": [1.99]}, "own_bonds_Å": {"Mo1–Cl2": 2.41, "Mo1–Cl3": 2.45, "Mo1–Cl4": 2.54, "Mo1–N5": 2.18, "N5–H6": 1.03, "N5–H7": 1.03, "Mo1–O9": 1.83}, "bader_charge_e": -1.32, "bader_charges_e": {"Mo1": 1.48, "Cl2": -0.56, "Cl3": -0.53, "Cl4": -0.58, "N5": -1.08, "H6": 0.41, "H7": 0.41, "H8": 0.03, "O9": -0.9}, "work_function_eV": {"clean": 4.15, "with_it": 5.17}, "d_band_centre_of_the_bonded_atoms_when_clean_eV": -0.3, "largest_move_of_a_slab_atom_Å": 0.13, "wavenumbers_cm-1": "1182i 68 70 104 120 138 144 157 173 204 230 267 270 283 318 376 409 462 512 645 673 936 1049 1465 1524 3324 3401", "structure_Å": "Mo1 0.00 0.00 1.80; Cl2 -0.22 0.03 4.20; Cl3 1.78 -1.63 2.20; Cl4 1.77 1.78 2.18; N5 -1.42 1.64 2.04; H6 -2.16 1.26 2.64; H7 -0.94 2.38 2.57; H8 -2.21 2.44 1.22; O9 -1.33 -1.26 1.71; Mo(s) 1.60 1.57 -0.25; Mo(s) -1.37 -1.38 -0.28; Mo(s) 1.57 -1.36 -0.22; Mo(s) -1.37 1.57 -0.19"}}, "run_times": ["a search for a fragment's poses with the learned potential PET-MAD (117 atoms): 1,193 s on 16 vCPUs (Intel Xeon).", "a search for a step's saddles with the learned potential PET-MAD (117 atoms): 2,179 s on 16 vCPUs (AMD EPYC).", "rev-vdW-DF2 search for a saddle and its ends in our DFT code, with the learned potential PET-MAD choosing the steps, 2 runs (117 atoms): 1,201 to 1,377 s each on 16 vCPUs (Intel Xeon).", "rev-vdW-DF2 relaxation of a slab in our DFT code (108 atoms): 56 s on 16 vCPUs (AMD EPYC).", "rev-vdW-DF2 single point on a slab in our DFT code, with a search for lower electronic states, 3 runs (108 to 117 atoms): 31 to 1,487 s each on 16 vCPUs (AMD EPYC, Intel Xeon).", "r²SCAN+rVV10 single point on a slab in our DFT code, with a search for lower electronic states, 2 runs (108 to 117 atoms): 227 to 245 s each on 16 vCPUs (AMD EPYC).", "optB88-vdW single point on a slab in our DFT code, with a search for lower electronic states, 2 runs (108 to 117 atoms): 95 to 163 s each on 16 vCPUs (Intel Xeon).", "RPBE single point on a slab in our DFT code, with a search for lower electronic states, 2 runs (108 to 117 atoms): 58 to 122 s each on 16 vCPUs (AMD EPYC, Intel Xeon).", "searches for saddles and their ends with a learned potential, and not DFT (117 atoms): 22 s on one shared H100.", "rev-vdW-DF2 force constants of an adsorbate by finite differences in our DFT code, 2 runs (117 atoms): 464 to 851 s each on 16 vCPUs (AMD EPYC, Intel Xeon)."]}